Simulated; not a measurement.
{"formula": "Ce2SnBr8", "space_group": "C2/m", "property": "Bader charges", "method": {"name": "r²SCAN+rVV10, with Bader's analysis of the density", "program": "our DFT code", "known_error": "In our tests on over 100 crystals, our DFT code's and VASP's mean charges of an element differed by 0.01 e in the median, and by about 0.3 e at most, in perchlorates, where our DFT code's match a calculation with all the electrons."}, "notes": ["Sites are numbered by element in the order of the structure's list, and are given only where an element's atoms differ by 0.05 e or more.", "A Bader charge is not an oxidation state: in a salt it's usually smaller, and in an alloy it also counts how the atoms share the space.", "Our own script averages the atoms' charges, and gives any maximum of the density on a bond between two like atoms of a non-metal or metalloid to those atoms.", "The values leave out spin–orbit coupling.", "The remaining notes are on the crystal's structure and ground state.", "r²SCAN leaves the 4f electron of trivalent Ce at the Fermi level, which can make an insulator a metal. A partly filled 4f shell has several states in r²SCAN, and a calculation can end in one that is up to 0.1 eV per atom above the lowest.", "r²SCAN+rVV10 can choose the wrong magnetic order, or give one to a crystal that really has none."], "caution": "The crystal's structure or ground state is in some doubt; see the notes after the results.", "structure": {"cell": {"a": 21.665, "b": 4.215, "c": 7.72, "beta": 91.18}, "sites": [["Ce", "4i", 0.3397, 0, 0.6693], ["Sn", "2a", 0, 0, 0], ["Br", "4i", 0.1093, 0, 0.5464], ["Br", "4i", 0.1382, 0, 0.0411], ["Br", "4i", 0.2631, 0, 0.3131], ["Br", "4i", 0.4819, 0, 0.7376]], "relaxed_in": "r²SCAN+rVV10", "starting_structure": "a calculated one from the Alexandria database"}, "values": {"mean_charges_e": {"Ce": 1.97, "Sn": 1.2, "Br": -0.64}, "charges_of_unlike_sites_e": {"Br1": -0.63, "Br2": -0.66, "Br3": -0.68, "Br4": -0.61}, "mean_basin_volumes_Å3": {"Ce": 20.6, "Sn": 23.4, "Br": 35.6}}, "ground_state": {"method": "r²SCAN+rVV10", "program": "our DFT code", "energy_above_hull_meV_per_atom": 38, "magnetic_order": "antiferromagnetic", "kind_of_order_is_decided_in_this_method": false}, "notes_on_the_results": {"notes": ["The remaining notes are on the crystal's structure and ground state.", "The magnetic order is undecided, since the states that were compared may fill their orbitals differently.", "In its magnetic order, a distortion shifts atoms by up to 0.01 Å, which is averaged out in the structure that is given.", "Beside the open 4f shell of trivalent Ce, the gap in r²SCAN+rVV10 usually opens at the 4f levels, and one of this size was typically a third of HSE06's in our tests."]}, "run_times": {"this_property": ["Our DFT code, r²SCAN+rVV10 single point with Bader charges (22 atoms, 64 k-points, spin-polarised): 4.0 min on 16 vCPUs (AMD EPYC)."]}}